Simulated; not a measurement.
{"formula": "Cs2LiY(BH4)6", "space_group": "Fm-3", "property": "elastic stiffness", "method": {"name": "r²SCAN, from the stresses under strains of about 1% with the atoms relaxed, at 0 K", "program": "dft", "known_error": "In our tests of r²SCAN on semiconductors and insulators without moments, the bulk modulus was typically 6% from the measured one (167 crystals), and the shear modulus 4%, mostly too high (57)."}, "notes": ["The constants are the independent ones, in Voigt's notation.", "The first three moduli are a polycrystal's, as Hill's means of Reuss's and Voigt's bounds, and they give the sound speeds and the Debye temperature. The hydrostatic bulk modulus is a single crystal's, in the limit of zero pressure. The minimum conductivity is Cahill's estimate of what vibrations alone would carry in the same solid fully disordered, at high temperature, and isn't the crystal's.", "An elastically stable crystal can still have unstable vibrations.", "The remaining notes are on the crystal's structure and ground state.", "The gap in r²SCAN is typically 20 to 30% too narrow, by our tests."], "values": {"bulk_modulus_GPa": 19.9, "shear_modulus_GPa": 10.7, "young_modulus_GPa": 27.2, "poisson_ratio": 0.27, "elastically_stable": true, "elastic_constants_GPa": {"C11": 29.0, "C12": 15.3, "C44": 14.4}, "density_g_per_cm3": 2.19, "hydrostatic_bulk_modulus_GPa": 19.9, "bulk_modulus_bounds_GPa": [19.9, 19.9], "shear_modulus_bounds_GPa": [10.0, 11.4], "universal_anisotropy_index": 0.7, "bulk_over_shear_modulus": 1.86, "young_moduli_along_x_y_z_GPa": [18.4, 18.4, 18.4], "linear_compressibilities_along_x_y_z_per_TPa": [16.8, 16.8, 16.8], "longitudinal_sound_speed_km_per_s": 3.95, "transverse_sound_speed_km_per_s": 2.21, "mean_sound_speed_km_per_s": 2.46, "debye_temperature_K": 339, "minimum_lattice_thermal_conductivity_W_per_m_K": 1.0}, "structure": {"cell": {"a": 11.099}, "sites": [["Cs", "8c", 0.25, 0.25, 0.25], ["Li", "4a", 0, 0, 0], ["Y", "4b", 0.5, 0.5, 0.5], ["B", "24e", 0.2507, 0, 0], ["H", "48h", 0, 0.0911, 0.1909], ["H", "48h", 0, 0.1851, 0.4092]], "relaxed_in": "r²SCAN", "starting_structure": "a calculated one from the Materials Cloud three-dimensional crystals database, as copied in the data set Massive Atomic Diversity"}, "ground_state": {"method": "r²SCAN", "program": "dft", "energy_above_hull_meV_per_atom": 0, "magnetic_order": "none"}, "run_times": {"this_property": ["r²SCAN relaxation in a fixed cell for the elastic constants, 3 runs (34 atoms, 4×4×4 k-mesh): from 8 s (1 step) to 26 s (5 steps) on 16 vCPUs (AMD EPYC), summing to 55 s."]}}